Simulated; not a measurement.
{"material": "amorphous SiO₂/largely crystalline HfO₂ with an oxide layer of 75% Mo and 25% In", "family": "dipole layers between amorphous silica and largely crystalline hafnia", "design": {"dopant": "Mo", "codopant": "In", "share": 25}, "added_cations_1e14_per_cm2": {"In": 1.81, "Mo": 5.44}, "method": "Learned potentials made this structure. NEP89 quenched the two films, and PET-MAD relaxed them, and then, with every mass set to 25 u, melted the middle of the stack at 5000 K, held it at 3200 K for 4.5 ps, cooled it to 1400 K in 9 ps and then to 100 K, and relaxed it. r²SCAN at 500 eV (PAW, Γ point, dipole correction) then relaxed it for up to 12 steps, towards 0.12 eV/Å. Atoms tagged 0 stayed where the potentials put them, and those tagged 2 moved as one body. The undoped stacks' and crystalline oxides' values were calculated beforehand in the DFT code, with the same PAW files. A threshold shift is the vacuum step of a blank, which is the same stack with a layer of HfO₂, less this stack's.", "check_against_measurements": "This method missed its check: for six elements, differences between mean shifts were 0.32 V off, where 0.25 was allowed and predicting no change gives 0.44. That supports a large change's direction, and not its size. The other quantities are unchecked. No measured shift was compared for In. No measured shift was compared for Mo.", "limits": "There is no silicon channel, gate metal or fixed charge, and the layer was put at the interface by hand. The potentials have no explicit long-range electrostatics. PET-MAD's energies favour large dipoles more than r²SCAN's do, so it probably exaggerates differences between layers. The slab's free faces can set its gap. The melt's height is fixed by an assumed volume for each oxide, which the added thickness mostly repeats.", "note": "This is one small glass. Its step scatters from glass to glass by 0.6 to 1.2 V, depending on the layer, so only the mean of many is a prediction. A state's shares are as the DFT code divides it among the atoms, and another division would give other shares.", "zero_of_the_shifts": "The blank only adds HfO₂ to HfO₂, which should shift nothing, yet its vacuum step lies 0.26 ± 0.05 V from that of the stack with no layer, for an unknown cause. So the zero of these shifts is unsure by about that much, and those from the blank were mostly more negative than the measured ones.", "threshold_shift_of_all_cells_V": {"mean": -0.289, "standard_error": 0.073, "cells": 125, "mean_from_the_stack_with_no_layer": -0.028}, "r2SCAN": {"vacuum_step_hafnia_less_silica_eV": -2.621, "slab_gap_eV": 2.339, "highest_filled_state_shares": {"O": 0.95, "Si": 0.03, "Hf": 0.0, "Mo": 0.0, "In": 0.01}, "lowest_empty_state_shares": {"O": 0.38, "Si": 0.0, "Hf": 0.03, "Mo": 0.57, "In": 0.01}, "threshold_shift_V": 0.796, "largest_force_left_eV_per_angstrom": 0.066, "dopants": {"In": {"effective_coordination_number": 4.53, "oxygen_bond_angstrom": 2.072, "share_of_its_oxygens_on_Si": 0.3, "share_of_its_oxygens_on_Hf": 0.2}, "Mo": {"effective_coordination_number": 4.08, "oxygen_bond_angstrom": 1.793, "share_of_its_oxygens_on_Si": 0.12, "share_of_its_oxygens_on_Hf": 0.46}}, "Si_O_Si_bridges": 45, "oxygens_on_one_Si": 6, "O_O_bonds": 0}, "structure_from_the_learned_potentials": {"cell_angstrom": [10.5, 10.5, 30.0], "elements": "O Si O O O O O O Si Si O O O Si O O O Si O O Si O O O Si Si O Si Si Si Si O O O O O O Si Si O Si O Si O O O O O Si Si O O O Si O O O Si O O Si O Si O O Si Si O O O O O Hf O O O Hf O O O O O O O O O Hf O Hf O O O O O O O Hf O O O O O Hf O Hf O O O Hf O Hf Hf Hf O O O Hf O Hf Hf O O O Hf Hf O Hf O Hf O O Hf O O O Hf O Hf Hf Hf O Hf O O O O O O O Mo O Mo O In O O O O Mo O Mo O O Mo O O O O Mo O In O O", "tags": "11000011000111110101000110110001100010001001010111000100100101010110100021211122221122221212212211122111121222221212111121122122212211111212211111111111111111111111111111111", "positions_angstrom": [[9.038, 4.087, 11.659], [0.675, 1.297, 9.095], [7.84, 9.416, 5.48], [8.157, 5.403, 7.269], [1.144, 0.239, 5.727], [3.814, 4.537, 5.467], [6.079, 8.575, 10.051], [6.872, 0.705, 9.46], [5.002, 1.686, 6.002], [2.759, 5.348, 6.43], [5.724, 2.92, 5.256], [3.255, 2.639, 9.845], [4.341, 0.054, 9.574], [3.015, 1.262, 13.381], [7.324, 6.164, 10.817], [3.737, 8.089, 14.363], [7.448, 3.324, 8.778], [8.838, 5.526, 10.95], [1.737, 1.59, 7.849], [2.401, 2.827, 13.589], [8.158, 5.497, 5.642], [0.932, 2.723, 5.529], [3.029, 6.828, 5.848], [9.34, 5.198, 9.448], [9.491, 8.242, 11.566], [9.995, 9.21, 8.532], [9.796, 8.652, 10.012], [10.345, 3.104, 11.482], [6.322, 9.556, 6.046], [4.019, 7.942, 6.464], [8.679, 4.283, 8.32], [4.867, 5.191, 9.816], [9.769, 6.637, 11.645], [1.177, 5.092, 6.329], [6.14, 9.698, 7.664], [0.122, 8.522, 5.484], [10.343, 8.996, 12.641], [4.744, 5.787, 8.326], [5.435, 4.437, 5.711], [9.903, 0.354, 8.582], [4.381, 3.709, 10.398], [5.652, 0.36, 5.386], [0.051, 3.935, 6.107], [5.646, 2.74, 10.263], [9.838, 3.474, 7.501], [3.915, 4.084, 11.884], [8.956, 8.503, 7.52], [1.737, 0.551, 10.125], [3.277, 1.044, 10.323], [6.355, 2.154, 8.925], [4.578, 7.365, 7.901], [5.369, 8.294, 5.632], [9.338, 4.465, 5.153], [6.669, 7.613, 11.242], [8.583, 6.984, 5.242], [2.973, 9.179, 6.373], [0.02, 2.523, 9.944], [1.333, 9.26, 6.33], [5.412, 1.902, 7.548], [1.171, 4.068, 11.725], [9.041, 8.372, 5.898], [3.663, 1.05, 11.926], [1.845, 1.586, 6.229], [7.891, 8.464, 11.851], [5.596, 4.886, 7.273], [2.48, 4.182, 12.645], [5.839, 9.953, 9.23], [3.397, 1.702, 5.82], [6.403, 8.537, 18.748], [3.217, 5.222, 8.013], [0.969, 8.95, 7.887], [6.674, 5.241, 5.012], [6.502, 7.784, 24.561], [0.929, 9.69, 17.396], [10.458, 6.045, 24.935], [2.768, 6.144, 17.477], [8.002, 9.628, 19.552], [1.15, 6.025, 20.624], [2.4, 9.542, 24.982], [5.205, 9.533, 24.931], [2.719, 4.286, 23.158], [10.499, 4.297, 22.971], [4.068, 9.494, 21.425], [1.289, 7.788, 19.064], [2.401, 6.036, 24.976], [7.975, 0.787, 23.17], [6.501, 0.785, 24.558], [7.647, 9.538, 24.988], [8.222, 5.818, 19.56], [0.006, 0.788, 22.975], [6.877, 1.042, 19.699], [10.451, 2.549, 24.925], [2.724, 0.786, 23.167], [6.577, 9.414, 21.04], [5.256, 7.778, 22.973], [7.977, 7.791, 23.177], [0.371, 4.178, 20.918], [1.347, 9.562, 20.713], [5.866, 3.898, 16.155], [5.248, 4.283, 22.965], [2.395, 2.541, 24.977], [7.072, 3.892, 20.25], [5.267, 0.561, 20.888], [9.331, 9.577, 21.29], [8.302, 2.503, 19.58], [0.007, 7.802, 22.982], [10.487, 5.878, 17.668], [7.971, 4.292, 23.165], [3.839, 6.036, 23.448], [7.642, 2.538, 24.976], [9.089, 6.041, 23.461], [1.251, 4.29, 24.555], [2.354, 9.624, 18.794], [5.254, 0.78, 22.97], [1.557, 2.491, 21.11], [5.204, 6.029, 24.927], [5.187, 7.879, 20.747], [8.449, 10.089, 17.453], [0.066, 7.853, 20.811], [5.268, 4.536, 20.816], [5.2, 2.536, 24.924], [3.851, 0.607, 19.473], [1.413, 1.143, 18.958], [1.257, 7.791, 24.565], [1.252, 0.79, 24.56], [3.561, 9.444, 17.066], [3.84, 9.537, 23.453], [7.647, 6.034, 24.986], [9.084, 2.542, 23.451], [8.983, 7.754, 19.454], [10.457, 9.549, 24.946], [3.835, 2.537, 23.447], [4.343, 2.565, 21.187], [9.52, 4.206, 19.471], [7.708, 5.075, 17.67], [2.972, 2.49, 19.516], [6.415, 6.275, 20.285], [6.497, 4.286, 24.553], [0.353, 0.784, 20.884], [9.093, 9.542, 23.465], [2.725, 7.789, 23.17], [10.338, 0.726, 17.356], [9.262, 6.024, 21.35], [4.0, 8.208, 19.114], [7.56, 9.797, 14.254], [9.488, 0.715, 19.353], [2.666, 5.629, 13.363], [3.583, 2.177, 17.464], [4.364, 4.124, 19.074], [5.076, 8.567, 17.412], [3.997, 1.425, 14.735], [7.645, 3.715, 16.445], [3.097, 4.162, 15.773], [4.509, 5.028, 17.178], [2.778, 8.092, 11.83], [5.445, 7.235, 12.256], [10.178, 1.941, 12.524], [1.954, 0.202, 13.826], [2.897, 2.43, 15.883], [1.681, 4.141, 19.134], [3.678, 7.202, 12.934], [8.646, 2.488, 17.546], [7.122, 1.776, 15.552], [1.418, 5.98, 18.567], [8.528, 4.208, 15.114], [5.211, 6.955, 16.707], [1.205, 2.011, 16.207], [9.413, 2.445, 21.322], [7.683, 0.121, 15.718], [4.113, 6.12, 21.341], [10.467, 0.252, 13.527], [6.094, 9.689, 16.44], [9.575, 0.514, 15.424]]}, "structure_after_r2SCAN": {"cell_angstrom": [10.5, 10.5, 30.0], "elements": "O Si O O O O O O Si Si O O O Si O O O Si O O Si O O O Si Si O Si Si Si Si O O O O O O Si Si O Si O Si O O O O O Si Si O O O Si O O O Si O O Si O Si O O Si Si O O O O O Hf O O O Hf O O O O O O O O O Hf O Hf O O O O O O O Hf O O O O O Hf O Hf O O O Hf O Hf Hf Hf O O O Hf O Hf Hf O O O Hf Hf O Hf O Hf O O Hf O O O Hf O Hf Hf Hf O Hf O O O O O O O Mo O Mo O In O O O O Mo O Mo O O Mo O O O O Mo O In O O", "tags": "11000011000111110101000110110001100010001001010111000100100101010110100021211122221122221212212211122111121222221212111121122122212211111212211111111111111111111111111111111", "positions_angstrom": [[9.087, 4.087, 11.679], [0.686, 1.295, 9.096], [7.84, 9.416, 5.48], [8.157, 5.403, 7.269], [1.144, 0.239, 5.727], [3.814, 4.537, 5.467], [6.17, 8.612, 10.085], [6.898, 0.717, 9.451], [5.002, 1.686, 6.002], [2.759, 5.348, 6.43], [5.724, 2.92, 5.256], [3.274, 2.668, 9.817], [4.374, 0.068, 9.624], [3.135, 1.417, 13.439], [7.373, 6.191, 10.867], [3.861, 8.095, 14.464], [7.448, 3.324, 8.778], [8.876, 5.526, 10.962], [1.737, 1.59, 7.849], [2.581, 2.994, 13.706], [8.158, 5.497, 5.642], [0.932, 2.723, 5.529], [3.029, 6.828, 5.848], [9.34, 5.191, 9.455], [9.566, 8.237, 11.576], [9.995, 9.21, 8.532], [9.784, 8.649, 10.012], [10.398, 3.109, 11.492], [6.322, 9.556, 6.046], [4.019, 7.942, 6.464], [8.679, 4.283, 8.32], [4.9, 5.208, 9.812], [9.828, 6.629, 11.643], [1.177, 5.092, 6.329], [6.14, 9.698, 7.664], [0.122, 8.522, 5.484], [10.518, 8.961, 12.597], [4.744, 5.787, 8.326], [5.435, 4.437, 5.711], [9.903, 0.354, 8.582], [4.405, 3.727, 10.378], [5.652, 0.36, 5.386], [0.051, 3.935, 6.107], [5.656, 2.739, 10.262], [9.838, 3.474, 7.501], [3.951, 4.126, 11.86], [8.956, 8.503, 7.52], [1.761, 0.57, 10.133], [3.297, 1.085, 10.332], [6.358, 2.155, 8.914], [4.578, 7.365, 7.901], [5.369, 8.294, 5.632], [9.338, 4.465, 5.153], [6.745, 7.652, 11.282], [8.583, 6.984, 5.242], [2.973, 9.179, 6.373], [0.041, 2.522, 9.957], [1.333, 9.26, 6.33], [5.412, 1.902, 7.548], [1.23, 4.058, 11.746], [9.041, 8.372, 5.898], [3.666, 1.182, 11.94], [1.845, 1.586, 6.229], [7.974, 8.466, 11.947], [5.596, 4.886, 7.273], [2.539, 4.265, 12.644], [5.868, 9.966, 9.236], [3.397, 1.702, 5.82], [7.354, 8.986, 18.821], [3.217, 5.222, 8.013], [0.969, 8.95, 7.887], [6.674, 5.241, 5.012], [7.512, 8.216, 24.67], [1.854, 10.142, 17.507], [11.468, 6.477, 25.044], [3.614, 6.461, 17.442], [8.955, 10.064, 19.677], [2.15, 6.468, 20.732], [3.41, 9.974, 25.091], [6.215, 9.965, 25.04], [3.729, 4.718, 23.267], [11.509, 4.729, 23.08], [5.042, 9.926, 21.525], [2.26, 8.221, 19.148], [3.411, 6.468, 25.085], [8.984, 1.219, 23.279], [7.51, 1.216, 24.667], [8.656, 9.97, 25.097], [9.211, 6.251, 19.653], [1.015, 1.22, 23.083], [7.853, 1.478, 19.87], [11.46, 2.981, 25.034], [3.734, 1.218, 23.276], [7.536, 9.826, 21.144], [6.265, 8.21, 23.082], [8.987, 8.223, 23.286], [1.362, 4.613, 21.023], [2.327, 9.989, 20.815], [6.859, 4.465, 16.135], [6.258, 4.715, 23.074], [3.404, 2.972, 25.086], [8.053, 4.329, 20.405], [6.225, 0.995, 20.992], [10.322, 10.017, 21.412], [9.271, 2.933, 19.717], [1.017, 8.234, 23.091], [11.353, 6.327, 17.903], [8.981, 4.724, 23.274], [4.849, 6.467, 23.557], [8.652, 2.97, 25.085], [10.099, 6.473, 23.57], [2.261, 4.722, 24.664], [3.305, 10.069, 18.867], [6.264, 1.212, 23.079], [2.555, 2.925, 21.206], [6.214, 6.461, 25.036], [6.15, 8.291, 20.865], [9.286, 10.554, 17.611], [1.051, 8.29, 20.915], [6.233, 4.954, 20.878], [6.21, 2.968, 25.033], [4.847, 1.045, 19.532], [2.389, 1.559, 19.084], [2.267, 8.223, 24.674], [2.261, 1.222, 24.668], [4.524, 9.832, 17.167], [4.85, 9.969, 23.562], [8.656, 6.466, 25.095], [10.094, 2.974, 23.56], [9.95, 8.205, 19.583], [11.466, 9.981, 25.054], [4.845, 2.969, 23.556], [5.318, 3.001, 21.273], [10.489, 4.619, 19.607], [8.664, 5.492, 17.803], [3.935, 2.906, 19.571], [7.384, 6.709, 20.358], [7.507, 4.717, 24.662], [1.343, 1.218, 20.984], [10.103, 9.973, 23.574], [3.735, 8.221, 23.279], [11.203, 1.14, 17.44], [10.259, 6.459, 21.456], [4.946, 8.592, 19.225], [8.481, 10.416, 14.254], [10.451, 1.147, 19.47], [2.686, 5.744, 13.291], [4.402, 2.594, 17.441], [5.339, 4.523, 19.108], [6.007, 8.906, 17.537], [4.295, 1.59, 14.667], [8.586, 4.152, 16.558], [4.022, 4.475, 15.606], [5.328, 5.332, 17.132], [2.886, 8.325, 11.954], [5.507, 7.29, 12.291], [10.276, 1.957, 12.557], [2.133, 0.333, 13.958], [3.598, 2.796, 15.888], [2.64, 4.586, 19.241], [3.749, 7.31, 12.977], [9.576, 2.94, 17.692], [7.928, 2.196, 15.86], [2.364, 6.419, 18.664], [9.547, 4.59, 15.267], [6.112, 7.29, 16.866], [1.921, 2.563, 16.411], [10.411, 2.869, 21.442], [8.501, 0.539, 15.856], [5.099, 6.541, 21.449], [10.676, 0.235, 13.45], [7.031, 9.952, 16.436], [10.372, 0.866, 15.585]]}, "run_times": ["melt and quench of 2 cells with the learned potential PET-MAD, 64 runs (173 atoms): 3,303 to 6,552 s each on 4 vCPUs (AMD EPYC).", "r²SCAN relaxation, 128 runs (173 atoms): 122 to 1,024 s each on 16 vCPUs (AMD EPYC, Intel Xeon).", "HSE06 single point, 3 runs (173 atoms): 577 to 1,211 s each on 16 vCPUs (AMD EPYC, Intel Xeon)."]}